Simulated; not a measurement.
{"formula": "Mo2AlC", "space_group": "R3m", "property": "phonon-limited electrical resistivity", "method": {"name": "Harmonic phonons and their coupling to the electrons by linear response in r²SCAN, without spin–orbit coupling, and then the Boltzmann equation, whose result our own script scales to the converged plasma energy", "program": "dft", "known_error": "In our tests it gave 0.35 to 1.6 times the measured resistivities of 37 compounds, and typically 0.85 times."}, "notes": ["The mesh of phonons stands for a supercell 12 Å wide. The electrons' smearing of 0.4 eV, with which the phonons were calculated, can hide a weak charge-density wave. For the sums over the Fermi surface, the phonons and their coupling were interpolated onto a much denser mesh.", "The resistivity that is given without an axis is the inverse of the conductivity's mean over directions, the mean free path is a mean too, and the plasma energy a root mean square.", "In our tests on 20 superconductors, λ in r²SCAN was typically 1.5 times the value inferred from experiment."], "caution": "Some of these results are doubtful; see the notes after them.", "structure": {"cell": {"a": 3.004, "c": 20.296}, "sites": [["Mo", "3a", 0, 0, 0], ["Mo", "3a", 0, 0, 0.2145], ["Al", "3a", 0, 0, 0.4394], ["C", "3a", 0, 0, 0.6071]], "relaxed_in": "r²SCAN", "starting_structure": "a calculated one from the Alexandria database"}, "values": {"resistivity_300K_microohm_cm": 16, "resistivity_by_axis_300K_microohm_cm": {"a": 13, "c": 35}, "resistivity_rise_300K_percent_per_K": 0.41, "resistivity_77K_microohm_cm": 1.7, "resistivity_of_8nm_wire_along_best_of_three_axes_300K_microohm_cm": 21, "current_weighted_mean_free_path_300K_nm": 7.0, "drude_lifetime_300K_fs": 11, "electronic_thermal_conductivity_by_wiedemann_franz_300K_W_per_m_K": 45, "plasma_energy_eV": 5.1, "plasma_energy_by_axis_eV": {"a": 5.8, "c": 3.3}, "root_mean_square_fermi_speed_1e6_m_per_s": 0.55, "states_of_both_spins_at_fermi_level_per_eV_per_atom": 0.44, "electron_phonon_coupling_lambda": 0.38, "transport_electron_phonon_coupling": 0.41, "phonon_energy_below_which_half_of_the_transport_coupling_lies_meV": 23, "phonon_energy_below_which_half_of_the_resistivity_at_77K_lies_meV": 21}, "ground_state": {"method": "r²SCAN", "program": "dft", "energy_above_hull_meV_per_atom": 77, "magnetic_order": "none"}, "notes_on_the_results": {"notes": ["In μΩ cm, the resistivity is 1207 times the transport coupling, λ_tr, over the square of the plasma energy in eV, times 0.88 for how fully 300 K excites the phonons, and times 0.98 for the rest: the current favours the states that scatter least, and the bands change within kT of the Fermi level. The rise with temperature and the value at 77 K are by Ziman's formula, which at 77 K lay 10 to 80% above the full Boltzmann equation in our tests.", "The wire is a square one along b, the best of three directions at right angles, whose walls scatter every electron diffusely. Wires in other directions may differ: in our two tests on cubic metals, they gave up to 7% more in NiAl, and about twice as much in ReO₃.", "The mean free path isn't scaled to the converged plasma energy, and its convergence with the mesh for the Fermi surface wasn't checked. With an eighth of the points on the mesh for the Fermi surface, the resistivity comes out 2% higher, and the wire's differs by 1%. The full mesh's density of states is within 3% of the converged one. The phonons' own mesh wasn't refined.", "The remaining notes are on the crystal's structure and ground state.", "Another structure of this formula, one built by analogy with a form of Mo₂GaC, in space group P6_3/mmc, lies 12 meV per atom below the crystal."]}, "run_times": {"this_property": ["r²SCAN single point (4 atoms, 256 k-points): 3 s on 4 vCPUs (Intel Xeon).", "r²SCAN relaxation (4 atoms, 784 k-points, 5 steps): 10 s on 4 vCPUs (Intel Xeon).", "r²SCAN relaxation (4 atoms, 4,624 k-points, 5 steps): 9 s on 16 vCPUs (Intel Xeon).", "r²SCAN DFPT electron–phonon coupling with its ground state, Boltzmann resistivity and Eliashberg equations (4 atoms, 864 k-points, 32-point q-mesh, 10,976-point fine k- and q-mesh): 8.5 min on 16 vCPUs (Intel Xeon).", "Together these used 2.3 vCPU-hours."]}}